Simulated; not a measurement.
{"formula": "BaSb2O6", "space_group": "P-31m", "property": "band gap under pressure", "method": {"name": "r²SCAN, from cells of slightly less and more volume with the shape and atoms relaxed, at 0 K", "program": "dft", "known_error": "In our tests of r²SCAN on nine mostly stiff crystals without moments, the gap's dE/d ln V was on average 1.0 eV from the measured one and its dE/dP 7 meV per GPa, though a soft crystal's error per GPa can be many times that."}, "notes": ["The slopes leave out spin–orbit coupling, which can change them.", "The remaining notes are on the crystal's structure and ground state.", "The gap in r²SCAN is typically 20 to 30% too narrow, by our tests."], "caution": "The crystal's structure or ground state is in some doubt; see the notes after the results.", "values": {"gap_slope_with_pressure_meV_per_GPa": 49.6, "gap_slope_with_log_volume_eV": -4.36, "least_direct_gap_slope_with_log_volume_eV": -3.79, "hydrostatic_bulk_modulus_GPa": 88.0}, "structure": {"cell": {"a": 5.323, "c": 5.807}, "sites": [["Ba", "1a", 0, 0, 0], ["Sb", "2d", "1/3", "2/3", 0.5], ["O", "6k", 0.3851, 0, 0.6928]], "relaxed_in": "r²SCAN", "starting_structure": "a measured one from the Crystallography Open Database"}, "ground_state": {"method": "r²SCAN", "program": "dft", "energy_above_hull_meV_per_atom": 0, "band_gap_eV": 3.79, "band_gap_with_spin_orbit_eV": 3.79, "magnetic_order": "none"}, "notes_on_the_results": {"notes": ["With 2% less and more volume (steps of 0.02 in ln V), and the shape and atoms relaxed, the pressure changes by +1.83 and −1.68 GPa, which is a bulk modulus of 88.0 GPa. Each 1% of volume changes a by 0.18% and c by 0.64%.", "The r²SCAN gap changes by +84 meV when squeezed and by −90 meV when stretched, so dE/d ln V is −4.36 eV and dE/dP is 49.6 meV per GPa.", "The least direct gap changes by +74 meV when squeezed and by −77 meV when stretched, so its dE/d ln V is −3.79 eV and its dE/dP is 43.1 meV per GPa.", "The remaining notes are on the crystal's structure and ground state.", "Learned potentials relaxed some other structures of this formula and put them higher, and DFT didn't calculate them, so one may still be lower."]}, "run_times": {"this_property": ["r²SCAN relaxation in a fixed cell, 5 runs (9 atoms, 7×7×7 k-mesh): from 7 s (1 step) to 16 s (3 steps) on 16 vCPUs, summing to 49 s.", "r²SCAN single point with band energies, 3 runs (9 atoms, 81 k-points, bands at 40 k-points): 7 to 8 s each on 4 vCPUs (Intel Xeon), summing to 22 s.", "Together these used 15 vCPU-minutes."]}}